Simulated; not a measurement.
{"formula": "PtS", "space_group": "P4_2/mmc", "property": "a U for most anions' p and metals' d shells, and the gap", "method": {"name": "ACBN0, starting from the crystal as relaxed in r²SCAN", "program": "Octopus 16.4; Quantum ESPRESSO 7.5", "run_in": "PBEsol+U by ACBN0", "as_run": ["Octopus calculated a U, less its J, for each shell below, from its own orbitals and occupations by ACBN0, self-consistently in PBEsol, without spin or spin–orbit coupling and with no atom moved."], "by_quantity": ["band gap: PBEsol with ACBN0's U's"], "in_general": "ACBN0 gives most anions' p shells and most metals' filled or filling d shells a U, from their Hartree–Fock energy, self-consistently in PBEsol without spin–orbit coupling. Its orbitals aren't orthogonalised, which can change gaps by 1 eV. A magnet starts from its ground state's order, and its orbitals' states aren't searched. On 67 crystals, four magnetic, our tests missed measured gaps by 0.5 eV on average, and by up to 2.4. Octopus calculates the U's and the bands, and Quantum ESPRESSO checks the gap with the same U's. Our own scripts read the gaps from them."}, "notes": ["Octopus calculated a U, less its J, for each shell below, from its own orbitals and occupations by ACBN0, self-consistently in PBEsol, without spin or spin–orbit coupling and with no atom moved.", "Hubbard U: Pt 5d 5.69 and S 3p 2.16 eV. No other shell gets one. A state counts towards a U by its share on that shell, so the U is smaller, often by half, where the shell's band mixes with another.", "The band edges were sought on the k-mesh, and at the ground state's own edges and nearest valleys."], "values": {"band_gap_by_ACBN0_in_eV": 1.13, "mean_U_of_the_most_electronegative_anion's_p_shell_by_ACBN0_in_eV": 2.2}, "structure": {"cell": {"a": 3.495, "c": 6.112}, "sites": [["Pt", "2c", 0, 0.5, 0], ["S", "2e", 0, 0, 0.25]], "relaxed_in": "r²SCAN", "starting_structure": "a measured one from the Crystallography Open Database"}, "notes_on_the_results": {"notes": ["Band gap: those U's give 1.13 eV (Quantum ESPRESSO, which checks it, gives 1.11 eV). It is direct. In plain PBEsol, on the same structure, the gap is 0.44 eV."]}, "run_times": {"this_calculation": ["Octopus, PBEsol ACBN0 self-consistent DFT+U ground state with a second run without U (4 atoms, 4×4×4 k-mesh, 22×22×36 real-space grid): 2.0 min on 16 vCPUs (AMD EPYC)."]}}